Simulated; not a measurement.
{"subject": "Segregation of W to the coincidence interface of Mo(110) with β-Si3N4(0001)", "series": ["Guests at the coincidence interface of Mo(110) with β-Si3N4(0001), in which the guest changes", "W at the interfaces of Mo (bcc), in which the other material or the faces that meet changes"], "method": "Plane-wave PAW r²SCAN, at a cutoff of 510 eV, with no spin–orbit coupling, zero-point energy or entropy. The periodic cell has 202 sites and one guest for every 1.05 nm² of the interface, 7.7 Å from its images. Its size is fixed, and its second interface, whose atoms are held, is 13.0 Å away across the Mo. The learned potential PET-MAD proposed forms at the interface from 45 starts. r²SCAN relaxed 17 of those forms, mostly the likeliest to be lowest. The perfect crystal, in a cell of 128 sites, was searched likewise. The starts had the guest both on sites and in holes, and an atom that it replaces goes to the perfect crystal. A guest beside a vacancy wasn't tried, and a large one may lie lower there. Nor was it tried on the sites of the Si3N4 or inside that, where it may lie lower. Relaxations ran to 0.015 eV/Å, looser than the program's default, on 3 k-points with a Gaussian smearing of 0.25 eV. Each energy is a single point on 24 k-points, at a smearing of 0.15 eV, with a search for lower electronic states, extrapolated to no smearing. In those the program solves a few k-points and interpolates to the rest, which isn't its default, and the search's trials take a coarser mesh. The other cells' meshes are about as dense. The other methods are such single points on r²SCAN's lowest structures, scaled to their own volume of Mo: PBEsol (480 eV, lengths × 0.9932) and RPBE (480 eV, lengths × 1.008). Neighbours are an element's atoms up to 1.25 times as far as its nearest. A segregation energy is a form's energy less that of the guest's lowest form in the perfect crystal, so a negative one means that the interface binds it. Whether the guest would dissolve or precipitate isn't tested.", "known_errors": "In our tests on 6 cases at interfaces, twice the area moved the lowest segregation energy by 0.04 eV on average (8% of the mean size, and at most 0.11 eV), and the change in the work of separation by 0.07 eV on average (8% of the mean size, and at most 0.18 eV). Harder searches on other potentials found a form over 0.05 eV lower, in the bulk or at the interface, in none of 20 random cases, and on the faces in 4 of 20. None of those tests had a compound wire or SiO2. ", "lab_check": "Too few measurements could be compared to pass or fail our segregation energies at interfaces. Against the only one, a loosely measured enthalpy at Al's interface with Al₂O₃, r²SCAN bound the guest too weakly, by 57% of the measured size.", "clean_interface": {"method": "r²SCAN", "surface_cells_of_wire_and_partner": [15, 2], "angle_between_their_shortest_lattice_vectors_deg": 19.5, "wire_strain_percent": 0, "partner_principal_strains_percent": [3.6, 1.5], "wire_thickness_A": 13.0, "partner_thickness_A": 12.1, "wire_atoms_in_a_full_layer": 15, "wire_atoms_added_at_the_interface": 0, "wires_outer_layers": [{"atoms": 15, "spacing_from_the_partners_first_layer_A": 1.93}], "pairs_across_the_interface": {"Mo-N": {"shortest_A": 2.11, "within_2.7_A": {"pairs_per_nm2": 15.2, "mean_A": 2.3}}, "Mo-Si": {"shortest_A": 2.39, "within_3.18_A": {"pairs_per_nm2": 18.0, "mean_A": 2.68}}}, "work_of_separation_J_m2": 3.3, "parted_face": "The faces keep the interface's own arrangement or number of atoms, so they aren't both perfect.", "work_of_adhesion_against_a_perfect_face_J_m2": 3.16, "work_of_parting_one_layer_within_the_wire_J_m2": 5.85, "found_by": "learned potentials' searches over translations and the number of the wire's atoms, with the lowest forms relaxed in r²SCAN. The orientation and termination were chosen, and the interface was kept sharp."}, "in_the_perfect_crystal": [{"form": "in place of Mo", "r²SCAN": {"site_without_the_guest": {"neighbours": "14 Mo at a mean 2.91 Å", "Voronoi_volume_A3": 15.6}, "guest_to_neighbours_A": {"Mo": [2.73, 2.73, 2.73, 2.73, 2.73, 2.73, 2.73, 2.73, 3.15, 3.15, 3.15, 3.15, 3.15, 3.15]}, "guest_Voronoi_volume_A3": 15.7, "largest_move_of_the_host_A": 0.0, "guest_Bader_charge_e": -0.18, "guest_Hirshfeld_moment_muB": 0.0}, "PBEsol": {"guest_Hirshfeld_moment_muB": 0.0}, "RPBE": {"guest_Hirshfeld_moment_muB": 0.0}}], "at_the_interface": [{"form": "in place of Mo, 3.1 Å from the plane", "such_places_per_nm2": 0.95, "r²SCAN": {"site_without_the_guest": {"neighbours": "14 Mo at a mean 2.90 Å", "Voronoi_volume_A3": 15.6}, "guest_to_neighbours_A": {"Mo": [2.69, 2.71, 2.73, 2.75, 2.75, 2.75, 2.76, 2.78, 2.98, 3.12, 3.12, 3.13, 3.16, 3.18]}, "guest_Voronoi_volume_A3": 15.6, "largest_move_of_the_host_A": 0.02, "guest_Bader_charge_e": -0.11, "guest_Hirshfeld_moment_muB": 0.0, "segregation_energy_eV": -0.02}, "PBEsol": {"guest_Hirshfeld_moment_muB": 0.0}, "RPBE": {"guest_Hirshfeld_moment_muB": 0.0}}, {"form": "in place of Mo, 3.2 Å from the plane", "such_places_per_nm2": 0.95, "r²SCAN": {"site_without_the_guest": {"neighbours": "14 Mo at a mean 2.90 Å", "Voronoi_volume_A3": 15.5}, "guest_to_neighbours_A": {"Mo": [2.67, 2.69, 2.71, 2.72, 2.72, 2.75, 2.75, 2.77, 3.08, 3.12, 3.14, 3.15, 3.15, 3.15]}, "guest_Voronoi_volume_A3": 15.5, "largest_move_of_the_host_A": 0.02, "guest_Bader_charge_e": -0.11, "guest_Hirshfeld_moment_muB": 0.0, "segregation_energy_eV": -0.01}}, {"form": "in place of Mo, 3.2 Å from the plane", "such_places_per_nm2": 0.95, "r²SCAN": {"site_without_the_guest": {"neighbours": "14 Mo at a mean 2.91 Å", "Voronoi_volume_A3": 15.6}, "guest_to_neighbours_A": {"Mo": [2.69, 2.7, 2.7, 2.72, 2.73, 2.74, 2.75, 2.79, 3.07, 3.12, 3.12, 3.18, 3.19, 3.22]}, "guest_Voronoi_volume_A3": 15.6, "largest_move_of_the_host_A": 0.02, "guest_Bader_charge_e": -0.15, "guest_Hirshfeld_moment_muB": 0.0, "segregation_energy_eV": -0.01}}, {"form": "in place of Mo, 3.2 Å from the plane", "such_places_per_nm2": 0.95, "r²SCAN": {"site_without_the_guest": {"neighbours": "14 Mo at a mean 2.90 Å", "Voronoi_volume_A3": 15.6}, "guest_to_neighbours_A": {"Mo": [2.7, 2.71, 2.72, 2.73, 2.74, 2.75, 2.76, 2.82, 3.02, 3.11, 3.12, 3.13, 3.14, 3.17]}, "guest_Voronoi_volume_A3": 15.7, "largest_move_of_the_host_A": 0.02, "guest_Bader_charge_e": -0.15, "guest_Hirshfeld_moment_muB": 0.0, "segregation_energy_eV": 0.0}}, {"form": "in place of Mo, 3.1 Å from the plane", "such_places_per_nm2": 0.95, "r²SCAN": {"site_without_the_guest": {"neighbours": "14 Mo at a mean 2.92 Å", "Voronoi_volume_A3": 15.9}, "guest_to_neighbours_A": {"Mo": [2.69, 2.69, 2.71, 2.72, 2.73, 2.76, 2.8, 2.87, 3.13, 3.14, 3.15, 3.16, 3.19, 3.19]}, "guest_Voronoi_volume_A3": 15.9, "largest_move_of_the_host_A": 0.02, "guest_Bader_charge_e": -0.16, "guest_Hirshfeld_moment_muB": 0.0, "segregation_energy_eV": 0.0}}, {"form": "in place of Mo, 3.2 Å from the plane", "such_places_per_nm2": 0.95, "r²SCAN": {"site_without_the_guest": {"neighbours": "14 Mo at a mean 2.90 Å", "Voronoi_volume_A3": 15.5}, "guest_to_neighbours_A": {"Mo": [2.68, 2.71, 2.71, 2.72, 2.72, 2.72, 2.73, 2.78, 3.1, 3.14, 3.14, 3.14, 3.15, 3.15]}, "guest_Voronoi_volume_A3": 15.5, "largest_move_of_the_host_A": 0.03, "guest_Bader_charge_e": -0.17, "guest_Hirshfeld_moment_muB": 0.0, "segregation_energy_eV": 0.01}}, {"form": "in place of Mo, 0.8 Å from the plane (the tightest site)", "such_places_per_nm2": 0.95, "r²SCAN": {"site_without_the_guest": {"neighbours": "2 N at a mean 2.15 Å, 2 Si at a mean 2.77 Å and 9 Mo at a mean 2.90 Å", "Voronoi_volume_A3": 13.9}, "guest_to_neighbours_A": {"N": [2.13, 2.13], "Si": [2.59, 2.96], "Mo": [2.68, 2.71, 2.76, 2.82, 2.84, 2.91, 2.91, 3.22, 3.22]}, "guest_Voronoi_volume_A3": 13.8, "largest_move_of_the_host_A": 0.03, "guest_Bader_charge_e": 0.63, "guest_Hirshfeld_moment_muB": 0.0, "segregation_energy_eV": 0.11}}, {"form": "in place of Mo, 0.9 Å from the plane (the roomiest site)", "such_places_per_nm2": 0.95, "r²SCAN": {"site_without_the_guest": {"neighbours": "9 Mo at a mean 2.86 Å, 1 N at a mean 2.64 Å and 4 Si at a mean 3.57 Å", "Voronoi_volume_A3": 16.9}, "guest_to_neighbours_A": {"N": [2.61], "Mo": [2.63, 2.66, 2.67, 2.75, 2.79, 2.8, 3.1, 3.15, 3.2, 3.29], "Si": [3.09, 3.69, 3.74, 3.76]}, "guest_Voronoi_volume_A3": 16.9, "largest_move_of_the_host_A": 0.04, "guest_Bader_charge_e": 0.12, "guest_Hirshfeld_moment_muB": 0.0, "segregation_energy_eV": 0.31}}], "lowest_form": {"segregation_energy_eV": {"r²SCAN": -0.02, "PBEsol": -0.01, "RPBE": -0.01}, "agreement": "In r²SCAN, PBEsol and RPBE the value is within 0.05 eV of zero."}, "cohesion": {"method": "The cell is parted between its two materials by 13 Å of vacuum, with a dipole correction, and relaxed. The change in the work of separation is the guest's energy on the faces less that in its lowest form at the interface (Rice and Wang's measure), so a positive one strengthens it and a negative one embrittles it. This is ideal brittle parting, with no plasticity, and it matters only as far as the guest gathers there. r²SCAN relaxed 5 of the potential's forms on the faces. The two materials stay joined at the cell's second interface.", "lab_check": "This sort missed its lab check, of the sign of a guest's effect on adhesion. With the guest in the lowest form that counted on either face, r²SCAN (in some cases r²SCAN+rVV10) had the right sign in 12 of 13 cases where it lowers a measured adhesion, and in 6 of 11 where it raises one (3 of 11 before we found values on oxides' faces unsound, and stopped counting them). With the guest kept on the wire's face those were 9 of 13 and 9 of 11. Most of the measurements are loose, and a bare face can be far more reactive than a real one.", "doubts": ["Some of these results are doubtful; see the notes after them."], "with_the_guest_on_the_face_of_the_wire": {"form": "in place of Mo, 2.1 Å beneath the outermost plane of the face of Mo", "r²SCAN": {"site_without_the_guest": {"neighbours": "14 Mo at a mean 2.89 Å", "Voronoi_volume_A3": 15.3}, "guest_to_neighbours_A": {"Mo": [2.66, 2.66, 2.73, 2.73, 2.73, 2.73, 2.74, 2.74, 3.08, 3.08, 3.15, 3.15, 3.16, 3.16]}, "guest_Voronoi_volume_A3": 15.4, "largest_move_of_the_host_A": 0.01, "guest_Bader_charge_e": -0.1, "guest_Hirshfeld_moment_muB": 0.0, "change_in_work_function_eV": 0.0, "segregation_energy_eV": 0.01}, "PBEsol": {"guest_Hirshfeld_moment_muB": 0.0}, "RPBE": {"guest_Hirshfeld_moment_muB": 0.0}, "change_in_work_of_separation_eV_per_guest": {"r²SCAN": 0.03, "PBEsol": 0.03, "RPBE": 0.03}}, "with_the_guest_on_the_face_of_the_other_material": {"form": "added, in the outermost plane of the face of Si3N4", "r²SCAN": {"guest_to_neighbours_A": {"N": [1.97, 2.02, 2.24], "Si": [2.48, 2.81, 2.91]}, "largest_move_of_the_host_A": 0.64, "guest_Bader_charge_e": 1.45, "guest_Hirshfeld_moment_muB": 1.77, "change_in_work_function_eV": -0.34}, "PBEsol": {"guest_Hirshfeld_moment_muB": 1.67}, "RPBE": {"guest_Hirshfeld_moment_muB": 1.77}}, "notes_on_the_results": {"doubts": ["So its faces are metastable, and the value of a guest that disturbs them is unsure by up to about 0.9 eV.", "The bare Si3N4 is rough and soft. "]}}, "structure": {"about": "The lowest form at the interface, relaxed in r²SCAN, in Å, from the guest outwards. The interface is normal to z.", "cell": [[0.0, 7.718, 0.0], [-13.643, 0.0, 0.0], [-1.589, -1.195, 25.086]], "atoms": "W 0.00 0.00 0.00; Mo 0.88 -2.54 -0.06; Mo 2.71 0.01 -0.05; Mo -0.94 -1.31 2.20; Mo 0.88 1.29 -2.26; Mo -0.93 2.59 -0.05; Mo -0.94 -1.26 -2.26; Mo -2.76 0.04 0.01; Mo 0.99 1.36 2.21; Mo -1.63 1.31 2.12; Mo 1.76 -1.32 2.20; Mo -1.87 -2.50 -0.02; Mo 1.80 2.56 -0.04; Mo 1.79 -1.27 -2.27; Mo -1.84 1.30 -2.23; Mo -0.06 -3.81 2.09; Mo 3.64 1.18 2.17; Mo 3.63 -2.55 -0.06; Mo 3.61 1.30 -2.27; Mo -3.66 -1.26 -2.25; Mo -0.03 3.88 -2.26; Mo -0.03 0.00 -4.49; Mo -3.68 2.61 0.04; N 0.41 -2.25 3.96; Mo -3.76 -1.39 2.34; Si -2.35 -0.31 4.21; N -1.71 1.34 4.41; Mo 2.77 -3.82 2.02; Mo 4.56 -1.25 2.11; N 2.82 1.31 4.14; Mo -2.73 -3.84 2.16; Mo 4.53 2.57 -0.03; Mo 4.54 -1.26 -2.27; Mo 0.89 -2.57 -4.49; Mo 2.71 0.00 -4.49; Mo 2.71 3.88 -2.27; Mo -4.56 1.32 -2.23; Mo -2.75 0.03 -4.48; Mo -4.58 -2.57 -0.02; Mo -4.55 1.34 2.28; Mo -2.75 3.88 -2.25; Mo -0.93 2.58 -4.49; Mo 5.43 0.03 -0.09; Mo -5.47 0.03 0.01; Mo 1.79 2.58 -4.49; Mo -1.85 -2.55 -4.49; N 0.59 0.19 5.46; Si -3.03 2.44 4.08; Si -0.08 -1.44 5.47; N -4.05 -0.02 3.98; Si 3.43 -2.07 4.20; Si -0.48 1.55 5.63; Si 1.06 -3.97 4.19; N -1.82 -1.20 5.59; Si 2.35 0.41 5.52; N -4.03 -2.99 3.75; Mo 3.60 -2.56 -4.50; N 2.79 -3.71 4.28; Mo -3.66 2.60 -4.47; Si 3.94 2.67 4.19; N 0.51 2.99 5.64; N 3.04 -1.19 5.63; Mo 6.29 1.38 2.26; Mo 6.33 -2.61 -0.07; Mo -6.44 -1.25 1.99; Mo 4.53 2.59 -4.46; Mo 0.88 1.24 -6.70; Mo -0.94 -1.27 -6.69; Mo 6.37 1.31 -2.24; Mo -6.38 -1.26 -2.26; Mo -4.56 -2.55 -4.47; Mo -6.41 2.58 0.05; N 5.17 -2.34 4.07; Mo 5.47 -3.75 2.24; Mo -5.48 -3.73 2.38; Mo 5.44 0.01 -4.47; Mo 5.44 3.88 -2.24; Mo -5.46 0.03 -4.47; Mo -5.47 3.88 -2.24; Si -5.79 -0.15 4.11; Mo -1.85 1.31 -6.78; Mo 1.80 -1.31 -6.81; N -3.72 2.77 5.62; N 0.37 -2.27 6.95; N -1.47 1.63 7.06; Si -2.91 -1.21 6.95; N 2.84 1.23 6.99; Mo 3.65 1.26 -6.64; N -6.35 1.52 4.11; Mo -3.66 -1.22 -6.73; Mo -0.02 3.85 -6.74; Si -4.52 -3.41 5.42; N 4.95 2.60 5.60; Si -3.24 1.82 7.00; N -3.96 0.21 6.90; Si 1.10 -3.86 7.04; Si 3.57 -2.06 7.03; Mo 6.35 -2.55 -4.49; Mo 2.71 3.88 -6.70; Mo -6.39 2.59 -4.47; Mo -2.76 3.87 -6.71; Mo -4.57 1.35 -6.71; Mo 4.55 -1.26 -6.78; N -4.01 -2.58 6.90; N 2.86 -3.68 7.02; N 0.57 0.21 8.41; Si 3.92 2.63 7.02; N -6.30 -0.90 5.59; Si -0.15 -1.40 8.38; Si 6.25 -2.27 5.45; Si -0.48 1.63 8.48; N -1.92 -1.26 8.40; Si 2.34 0.40 8.43; Mo -0.17 -0.09 -8.99; N -6.28 -3.65 5.33; Si -5.73 0.00 6.97; N 0.59 3.04 8.49; N 5.33 -2.24 6.96; N 3.09 -1.19 8.46; Si -6.93 2.43 5.47; Mo 1.73 2.38 -8.71; Mo 6.36 1.30 -6.66; Mo -6.39 -1.23 -6.71; Mo 0.92 -2.54 -8.96; Mo -1.78 -2.60 -8.84; Mo -0.93 2.66 -8.96; Mo 2.82 0.03 -8.98; Mo -2.83 -0.01 -8.99; Mo 5.46 3.95 -6.66; Mo -5.49 3.89 -6.70; N -3.73 2.67 8.44; N -6.45 1.61 6.96; Mo -3.65 2.70 -8.98; N 0.36 -2.23 9.83; Si -4.49 -3.45 8.36; Mo 4.53 2.60 -8.65; N 4.91 2.61 8.46; Mo 3.54 -2.79 -9.09; N -1.47 1.68 9.90; Mo -4.64 -2.49 -8.78; Si -2.91 -1.22 9.84; N 2.86 1.24 9.87; Mo -5.49 0.24 -8.92; N -6.23 -0.82 8.42; Si -3.25 1.82 9.89; Mo 5.53 -0.02 -9.02; N -3.96 0.20 9.86; Si 1.12 -3.82 9.91; Si 3.60 -2.03 9.91; N -3.97 -2.63 9.82; N 2.88 -3.64 9.94; Si 3.92 2.65 9.91; N -0.20 0.05 -11.04; N -6.25 -3.65 8.35; Si 1.50 -0.10 -11.04; Si -6.96 2.45 8.40; N 2.21 1.56 -10.87; Mo 6.28 -2.58 -9.01; Si -0.14 -1.34 11.24; Si -7.30 -2.23 8.39; N 0.58 0.27 11.33; Si 1.06 3.02 -10.93; Si -5.72 0.01 9.87; N 5.36 -2.20 9.84; Si -0.47 1.69 11.33; N -1.91 -1.22 11.26; N 2.06 -3.26 -10.83; Si -2.88 -2.22 -10.96; Si 2.35 0.42 11.32; N -2.20 3.77 -10.73; Si 4.01 1.74 -10.88; Mo 7.21 2.66 -8.90; N 0.60 3.09 11.36; N 4.55 0.07 -10.89; N -4.54 0.20 -10.90; N 3.10 -1.18 11.35; N -6.48 1.60 9.84; N -4.61 -2.50 -11.04; N -3.76 2.64 11.35; Si -1.28 -0.01 -12.35; Si -5.72 -1.13 -10.97; N -2.35 1.38 -12.25; Si -4.48 -3.47 11.26; N 2.02 -0.97 -12.44; N 4.92 2.65 11.35; Si -5.27 3.58 -10.96; N 0.09 2.94 -12.35; N -2.32 -1.44 -12.40; Si -1.68 3.00 -12.25; Si 2.70 -2.56 -12.28; N -6.21 -0.85 11.31; Si -4.11 1.15 -12.29; N 4.47 -2.44 -12.14; N 6.64 3.87 -10.85; Si 5.15 -0.82 -12.26; N 4.49 2.49 -12.37; N -6.24 -3.66 11.29; Si -6.96 2.44 11.29; N -4.85 2.73 -12.40; Si -7.29 -2.24 11.28; Si 5.56 3.87 -12.24; N 6.91 -1.01 -12.38"}, "run_times": ["relaxations with the learned potential PET-MAD, which propose the guest's sites, 3 runs (128 to 202 atoms): 237 to 568 s each on 16 vCPUs (AMD EPYC).", "r²SCAN relaxation, 23 runs (128 to 202 atoms): 151 to 789 s each on 8 vCPUs (AMD EPYC, Intel Xeon).", "r²SCAN single point, with a search for lower electronic states, in the DFT code, 10 runs (128 to 202 atoms): 31 to 67 s each on one H200.", "PBEsol stresses of the perfect crystal, for its lattice, in the DFT code (1 atoms): 5 s on 16 vCPUs (AMD EPYC).", "PBEsol single point, with a search for lower electronic states, in the DFT code, 2 runs (128 atoms): 269 to 322 s each on 16 vCPUs (AMD EPYC).", "RPBE stresses of the perfect crystal, for its lattice, in the DFT code (1 atoms): 4 s on 16 vCPUs (AMD EPYC).", "RPBE single point, with a search for lower electronic states, in the DFT code, 2 runs (128 atoms): 164 to 328 s each on 16 vCPUs (AMD EPYC).", "r²SCAN single point, with a search for lower electronic states, in the DFT code, 3 runs (202 to 203 atoms): 48 to 194 s each on one H100.", "r²SCAN single point, with a search for lower electronic states, in the DFT code, 2 runs (202 atoms): 1,121 to 1,135 s each on 16 vCPUs (AMD EPYC).", "PBEsol single point, with a search for lower electronic states, in the DFT code, 2 runs (202 atoms): 33 to 38 s each on one H200.", "PBEsol single point, with a search for lower electronic states, in the DFT code, 3 runs (202 to 203 atoms): 24 to 43 s each on one H100.", "RPBE single point, with a search for lower electronic states, in the DFT code, 4 runs (202 atoms): 27 to 35 s each on one H200.", "r²SCAN relaxation, 6 runs (202 to 203 atoms): 16 to 27 s each on one H200.", "r²SCAN relaxation, 5 runs (202 to 203 atoms): 26 to 43 s each on one H100.", "RPBE single point, with a search for lower electronic states, in the DFT code (203 atoms): 47 s on one H100."]}